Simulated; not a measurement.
{"formula": "Fe2Ni8Si", "space_group": "C2/m", "property": "orbital make-up of the electronic states", "method": {"name": "r²SCAN, with Löwdin's projections of the states", "program": "our DFT code", "known_error": "In our tests on 61 crystals, our DFT code and VASP agreed within 0.05 eV on a centre and 1 point on a share nine times in ten, but another choice of orbitals often changes a share by 10 to 60% of itself, and typically moves a centre by 0.1 eV, or by 0.3 for an early metal's d and 0.7 for a metal's p."}, "notes": ["Our DFT code projects the states on free atoms' orbitals, made orthogonal by Löwdin's method, and our own script averages over energy, so counts and shares are approximate.", "A shell's centre is the mean energy of the middle 80% of its filled states, over all its element's atoms, and its marks are the means around their 10% and 90% points. Its count includes its share of the bonds, so a formally empty shell has one too.", "Energies are from the Fermi level, and states are counted down to −12 eV, or −17 for Si 3p. A shell may have gaps between its marks, so its centre is a mean and needn't be a level. Weight in a distant band can pull a mark far out, and the centre too.", "Densities of states are of both spins, and are converged to about 5%, except beside narrow peaks and in dips. Those at the Fermi level are averaged over about 0.1 eV, so beside a steep edge they take in its tail.", "The rest of the states lies in shells that aren't named, such as most elements' outer s, or in no orbital, as between the atoms. Most metals' empty p shells aren't projected on, so their neighbours' counts and shares take in part of that weight.", "The remaining notes are on the crystal's structure and ground state.", "r²SCAN puts the magnetic metals Cr, Fe and Co too low in energy beside many of their compounds, so one that has been made can seem unstable, most of all where that element is among its competing phases.", "r²SCAN can give a metal moments that are too large, or that the real one lacks, and can choose the wrong order."], "values": {"filled_shells": {"Fe 3d": {"electrons_per_atom": 6.6, "centre_eV": -3.43, "lower_mark_eV": -5.3, "upper_mark_eV": -1.1}, "Ni 3d": {"electrons_per_atom": 8.8, "centre_eV": -2.33, "lower_mark_eV": -4.3, "upper_mark_eV": -0.8}, "Si 3p": {"electrons_per_atom": 3.2, "centre_eV": -5.05, "lower_mark_eV": -7.4, "upper_mark_eV": -1.7}}, "states_at_the_fermi_level_per_eV_per_atom": 0.69, "mean_states_per_eV_per_atom_in_ranges_from_the_fermi_level": {"−1.5 to 0 eV": 1.48, "−0.3 to 0 eV": 0.68, "0 to 0.3 eV": 0.82, "0 to 1.5 eV": 0.69}, "shares_at_the_fermi_level_percent": {"Ni 3d": 68, "Fe 3d": 17, "Si 3p": 3, "the rest": 12}, "states_at_the_fermi_level_per_eV_per_atom_of_its_element": {"Fe 3d": 0.63, "Ni 3d": 0.64, "Si 3p": 0.26}}, "structure": {"cell": {"a": 12.562, "b": 3.53, "c": 5.53, "beta": 105.4}, "sites": [["Fe", "4i", 0.2748, 0, 0.355], ["Ni", "4i", 0.0908, 0, 0.4487], ["Ni", "4i", 0.179, 0, 0.9099], ["Ni", "4i", 0.3632, 0, 0.8192], ["Ni", "4i", 0.4557, 0, 0.2726], ["Si", "2a", 0, 0, 0]], "relaxed_in": "r²SCAN", "starting_structure": "a calculated one from the Alexandria database"}, "ground_state": {"method": "r²SCAN", "program": "our DFT code", "energy_above_hull_meV_per_atom": 66, "magnetic_order": "ferromagnetic"}, "notes_on_the_results": {"notes": ["Within 1.5 eV of the Fermi level the density of states, per eV and atom and averaged over about 0.1 eV, is highest (2.55) at −1.30 eV. Within 1.5 eV of the Fermi level it is lowest (0.58) at +0.90 eV."]}, "run_times": {"this_property": ["Our DFT code, r²SCAN single point with density of states (11 atoms, 847 k-points, 4,693-point k-mesh for the density of states, spin-polarised): 3.6 min on 16 vCPUs (AMD EPYC)."]}}